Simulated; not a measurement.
{"formula": "Ti9Zn2Ga", "space_group": "P4/mmm", "property": "Bader charges", "method": {"name": "r²SCAN, with Bader's analysis of the density", "program": "our DFT code", "known_error": "In our tests on over 100 crystals, our DFT code's and VASP's mean charges of an element differed by 0.01 e in the median, and by about 0.3 e at most, in perchlorates, where our DFT code's match a calculation with all the electrons."}, "notes": ["A Bader charge is not an oxidation state: in a salt it's usually smaller, and in an alloy it also counts how the atoms share the space.", "Our own script averages the atoms' charges, and gives any maximum of the density on a bond between two like atoms of a non-metal or metalloid to those atoms.", "Electrons between the atoms, as in an electride, count as an atom's unless the density has a maximum there.", "The remaining notes are on the crystal's structure and ground state.", "r²SCAN can give a metal moments that are too large, or that the real one lacks, and can choose the wrong order."], "structure": {"cell": {"a": 4.022, "c": 11.981}, "sites": [["Ti", "1a", 0, 0, 0], ["Ti", "2e", 0, 0.5, 0.5], ["Ti", "2g", 0, 0, 0.3339], ["Ti", "4i", 0, 0.5, 0.1662], ["Zn", "2h", 0.5, 0.5, 0.3338], ["Ga", "1c", 0.5, 0.5, 0]], "relaxed_in": "r²SCAN", "starting_structure": "a calculated one from the Alexandria database"}, "values": {"mean_charges_e": {"Ti": 0.54, "Zn": -1.59, "Ga": -1.72}, "mean_basin_volumes_Å3": {"Ti": 14.2, "Zn": 21.6, "Ga": 22.9}}, "ground_state": {"method": "r²SCAN", "program": "our DFT code", "energy_above_hull_meV_per_atom": 14, "magnetic_order": "antiferromagnetic"}, "run_times": {"this_property": ["Our DFT code, r²SCAN single point with Bader charges (24 atoms, 242 k-points, spin-polarised): 80 s on 16 vCPUs (AMD EPYC)."]}}